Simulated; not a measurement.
{"formula": "Ta4VGe3", "space_group": "I4/mcm", "property": "magnetic ground state among collinear orders", "method": {"name": "r²SCAN", "program": "dft", "known_error": "On metals of V to Ni other than oxides and halides in our tests, it told rightly whether a magnet has a net moment or is an antiferromagnet in 82 of 96, made strong magnets' net moments 14% too large on average, and gave moments to 13 of 22 that have no magnetic order. Its competing phases and elements may have used any of our builds. Put on one zero, their energies agreed within 0.13 meV per atom in nine of ten, but about one magnetic run in fifty ended in another state."}, "notes": ["The moments are spins alone, and a site's is that within a sphere whose radius is about 0.4 of its atom's shortest bond.", "The values with spin–orbit coupling rest on a further run, with no atom moved and the spins started along c. All the others leave it out.", "Plain r²SCAN's moments in the antiferromagnetic metals that we tested were about right where the measured ones are large, but 1 to 2 μB too high where those are about 2 μB or less. Plain r²SCAN also gives moments, small or large, to many metals that have no magnetic order."], "caution": "Some of these results are doubtful; see the notes after them.", "structure": {"cell": {"a": 10.066, "c": 5.007}, "sites": [["Ta", "16k", 0.0781, 0.2226, 0], ["V", "4b", 0, 0.5, 0.25], ["Ge", "4a", 0, 0, 0.25], ["Ge", "8h", 0.1596, 0.6596, 0]], "relaxed_in": "r²SCAN", "starting_structure": "a calculated one from the Alexandria database"}, "values": {"magnetic_order": "antiferromagnetic", "kind_of_order_is_decided_in_this_method": true, "net_moment_μB_per_formula_unit": 0.0, "site_moments_μB": {"V": [0.81, -0.81]}, "with_spin_orbit": {"sizes_of_spin_moments_μB": {"V": 0.75}}, "without_it_on_the_same_k_points": {"sizes_of_spin_moments_μB": {"V": 0.84}}, "list_of_orders": [{"order": "the ground state's order (spins opposed in all of the V–V pairs at 2.50 Å and all at 7.11 Å)", "energy_meV_per_magnetic_atom": -8.9}, {"order": "spins opposed in all of the V–V pairs at 2.50 Å and none at 7.11 Å (0.4 μB on V)", "energy_meV_per_magnetic_atom": -0.5}, {"order": "no moments", "energy_meV_per_magnetic_atom": 0}]}, "ground_state": {"method": "r²SCAN", "program": "dft", "energy_above_hull_meV_per_atom": 10}, "notes_on_the_results": {"notes": ["By their coarse meshes of k-points, the list's energies can be several meV off.", "Spins are opposed in all of the V–V pairs at 2.50 Å. The spins form alternating (101) layers, 2.2 Å apart. Only some starts reach its moments, and DFT often gives such a metal moments that the real one lacks, so this one's may not be real.", "This is the lowest state found from 11 collinear starts. The list's distances and energies, per V, are from rougher runs with fewer k-points, on the structure relaxed from parallel spins. With the two compared states relaxed and with the full k-points, this state lies 9.4 meV per V below the state without moments."]}}